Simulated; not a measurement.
{"formula": "CaLaAg2", "space_group": "P4/mmm", "property": "orbital make-up of the electronic states", "method": {"name": "r²SCAN, with Löwdin's projections of the states", "program": "our DFT code", "known_error": "In our tests on 61 crystals, our DFT code and VASP agreed within 0.05 eV on a centre and 1 point on a share nine times in ten, but another choice of orbitals often changes a share by 10 to 60% of itself, and typically moves a centre by 0.1 eV, or by 0.3 for an early metal's d and 0.7 for a metal's p."}, "notes": ["Our DFT code projects the states on free atoms' orbitals, made orthogonal by Löwdin's method, and our own script averages over energy, so counts and shares are approximate.", "A shell's centre is the mean energy of the middle 80% of its filled states, over all its element's atoms, and its marks are the means around their 10% and 90% points. Its count includes its share of the bonds, so a formally empty shell has one too.", "Energies are from the Fermi level, and states are counted down to −12 eV, or −17 for La 5d. A shell may have gaps between its marks, so its centre is a mean and needn't be a level. Weight in a distant band can pull a mark far out, and the centre too.", "Densities of states are of both spins, and are converged to about 5%, except beside narrow peaks and in dips. Those at the Fermi level are averaged over about 0.1 eV, so beside a steep edge they take in its tail.", "The rest of the states lies in shells that aren't named, such as most elements' outer s, or in no orbital, as between the atoms. Most metals' empty p shells aren't projected on, so their neighbours' counts and shares take in part of that weight.", "The empty d shell of Ca is projected on for the shares, and not for the counts.", "The d shells of Ca and La are wide enough to take in part of the neighbours' states, so their weight in the filled states and at the Fermi level can be too high.", "The f shell of La is empty in the free atom, so its count is mixed in from other states, and its weight in the filled states and at the Fermi level depends much on the projection."], "values": {"filled_shells": {"La 5d": {"electrons_per_atom": 2.5, "centre_eV": -1.68, "lower_mark_eV": -5.0, "upper_mark_eV": -0.2}, "La 4f": {"electrons_per_atom": 0.1, "centre_eV": -1.6, "lower_mark_eV": -5.1, "upper_mark_eV": -0.1}, "Ag 4d": {"electrons_per_atom": 9.8, "centre_eV": -5.02, "lower_mark_eV": -5.3, "upper_mark_eV": -4.7}}, "states_at_the_fermi_level_per_eV_per_atom": 0.69, "mean_states_per_eV_per_atom_in_ranges_from_the_fermi_level": {"−1.5 to 0 eV": 0.49, "−0.3 to 0 eV": 0.77, "0 to 0.3 eV": 0.72, "0 to 1.5 eV": 0.88}, "shares_at_the_fermi_level_percent": {"La 5d": 44, "Ca 3d": 15, "La 4f": 5, "Ag 4d": 4, "the rest": 32}, "states_at_the_fermi_level_per_eV_per_atom_of_its_element": {"Ca 3d": 0.42, "La 5d": 1.21, "La 4f": 0.13, "Ag 4d": 0.056}}, "structure": {"cell": {"a": 3.731, "c": 7.599}, "sites": [["Ca", "1a", 0, 0, 0], ["La", "1b", 0, 0, 0.5], ["Ag", "2h", 0.5, 0.5, 0.246]], "relaxed_in": "r²SCAN", "starting_structure": "a calculated one from the Open Quantum Materials Database"}, "ground_state": {"method": "r²SCAN", "program": "our DFT code", "energy_above_hull_meV_per_atom": 26, "magnetic_order": "none"}, "notes_on_the_results": {"notes": ["Within 1.5 eV of the Fermi level the density of states, per eV and atom and averaged over about 0.1 eV, is highest (1.51) at the upper end of that range. Within 1.5 eV of the Fermi level it is lowest (0.13) at the lower end of that range.", "The remaining notes are on the crystal's structure and ground state.", "The crystal lies 26 meV per atom above another structure of this formula, one from the Materials Project in space group Fm-3m."]}, "run_times": {"this_property": ["Our DFT code, r²SCAN single point with density of states, 2 runs (4 atoms, 500 k-points, 2,916-point k-mesh for the density of states): 28 s each on 4 vCPUs (Intel Xeon).", "Of these, the runs added for the analysis of the shells (methods run: r²SCAN) used 1.9 vCPU-minutes.", "Of these, the runs added for the analysis of the Fermi level (methods run: r²SCAN) used 1.9 vCPU-minutes.", "A calculation may also rest on runs that weren't added for it."]}}